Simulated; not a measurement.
{"formula": "N2H9InP2O8", "space_group": "Fdd2", "property": "elastic stiffness", "method": {"name": "r²SCAN, from the stresses under small strains with the atoms relaxed, at 0 K", "program": "dft", "known_error": "In our tests of r²SCAN on semiconductors and insulators without moments, the bulk modulus was typically 6% from the measured one (167 crystals), and the shear modulus 4%, mostly too high (57)."}, "notes": ["The remaining notes are on the crystal's structure and ground state.", "The gap in r²SCAN is typically 20 to 30% too narrow, by our tests."], "caution": "Some of these results are doubtful; see the notes after them.", "values": {"bulk_modulus_GPa": null, "shear_modulus_GPa": null, "young_modulus_GPa": null, "poisson_ratio": null, "elastically_stable": null, "elastic_constants_GPa": null, "density_g_per_cm3": 2.89}, "structure": {"cell": {"a": 9.055, "b": 17.662, "c": 9.842}, "sites": [["N", "16b", 0.0759, 0.101, 0], ["H", "8a", 0, 0, 0.7196], ["H", "16b", 0.0233, 0.3743, 0.5242], ["H", "16b", 0.0739, 0.0763, 0.905], ["H", "16b", 0.1606, 0.1395, -0.0059], ["H", "16b", 0.1474, 0.3107, 0.3232], ["In", "8a", 0, 0, 0.3567], ["P", "16b", 0.0339, 0.2989, 0.8758], ["O", "16b", 0.019, 0.1218, 0.3393], ["O", "16b", 0.0775, 0.2522, 0.751], ["O", "16b", 0.0806, 0.0538, 0.7248], ["O", "16b", 0.0905, 0.247, 0.4444]], "relaxed_in": "r²SCAN", "starting_structure": "a calculated one from the Materials Project"}, "ground_state": {"method": "r²SCAN", "program": "dft", "energy_above_hull_meV_per_atom": 0, "magnetic_order": "none"}, "notes_on_the_results": {"notes": ["A strain of about 1% moves atoms by up to 0.51 Å, too far for the stresses to be taken as linear in it, so there are no reliable elastic constants. The crystal is very soft along that motion, or unstable. Atoms of the site H4, counting that element's sites in the structure's order, move furthest, one of them roughly along [2−11], under the strain ε₁ = +1%, ε₄ = +1.5% (x along a and y in the plane of a and b).", "A linear fit to the stresses all the same gives, in GPa, C₁₁ = 106, C₁₂ = 74.8, C₁₃ = 83.7, C₂₂ = 105, C₂₃ = 48.4, C₃₃ = 132, C₄₄ = 5.5, C₅₅ = 47.8, C₆₆ = 43.6 (atoms relaxed under strains of about 1%, x along a and y in the plane of a and b). Hill's mean of those gives a bulk modulus of 83.0 GPa and a shear modulus of 21.3 GPa. These numbers may be far off, and don't count as results."]}, "run_times": {"this_property": ["r²SCAN relaxation in a fixed cell for the elastic constants, 6 runs (44 atoms, 63 k-points): from 47 s (6 steps) to 78 s (14 steps) on 16 vCPUs (AMD EPYC), summing to 6.2 min."]}}